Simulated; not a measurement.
{"formula": "Na2CoTe2F", "space_group": "P-3m1", "property": "orbital make-up of the electronic states", "method": {"name": "r²SCAN, with Löwdin's projections of the states", "program": "our DFT code", "known_error": "In our tests on 61 crystals, our DFT code and VASP agreed within 0.05 eV on a centre and 1 point on a share nine times in ten, but another choice of orbitals often changes a share by 10 to 60% of itself, and typically moves a centre by 0.1 eV, or by 0.3 for an early metal's d and 0.7 for a metal's p."}, "notes": ["Our DFT code projects the states on free atoms' orbitals, made orthogonal by Löwdin's method, and our own script averages over energy, so counts and shares are approximate.", "A shell's centre is the mean energy of the middle 80% of its filled states, over all its element's atoms, and its marks are the means around their 10% and 90% points. Its count includes its share of the bonds, so a formally empty shell has one too.", "What a shell has below the lowest energy that is counted, as in the 2s bands of N, O and F, is left out, so its count can be short.", "Energies are from the Fermi level, and states are counted down to −12 eV, or −17 for Te 5s. A shell may have gaps between its marks, so its centre is a mean and needn't be a level. Weight in a distant band can pull a mark far out, and the centre too.", "Densities of states are of both spins, and are converged to about 5%, except beside narrow peaks and in dips. Those at the Fermi level are averaged over about 0.1 eV, so beside a steep edge they take in its tail.", "The rest of the states lies in shells that aren't named, such as most elements' outer s, or in no orbital, as between the atoms. Most metals' empty p shells aren't projected on, so their neighbours' counts and shares take in part of that weight.", "These states are calculated without spin–orbit coupling, which would split Te 5p.", "The remaining notes are on the crystal's structure and ground state.", "r²SCAN puts the magnetic metals Cr, Fe and Co too low in energy beside many of their compounds, so this crystal's energy above the hull may be too high."], "caution": "The crystal's structure or ground state is in some doubt; see the notes after the results.", "values": {"filled_shells": {"Co 3d": {"electrons_per_atom": 7.9, "centre_eV": -2.12, "lower_mark_eV": -3.9, "upper_mark_eV": -1.2}, "Te 5s": {"electrons_per_atom": 1.8, "centre_eV": -11.93, "lower_mark_eV": -13.2, "upper_mark_eV": -9.4}, "Te 5p": {"electrons_per_atom": 4.5, "centre_eV": -3.61, "lower_mark_eV": -5.7, "upper_mark_eV": -1.3}, "F 2p": {"electrons_per_atom": 5.8, "centre_eV": -6.35, "lower_mark_eV": -6.8, "upper_mark_eV": -5.9}}, "states_at_the_fermi_level_per_eV_per_atom": 0.15, "mean_states_per_eV_per_atom_in_ranges_from_the_fermi_level": {"−1.5 to 0 eV": 0.34, "−0.3 to 0 eV": 0.091, "0 to 0.3 eV": 0.33, "0 to 1.5 eV": 0.42}, "shares_at_the_fermi_level_percent": {"Te 5p": 49, "Co 3d": 38, "Te 5s": 2, "the rest": 11}, "states_at_the_fermi_level_per_eV_per_atom_of_its_element": {"Co 3d": 0.34, "Te 5s": 0.01, "Te 5p": 0.22, "F 2p": 0.001}}, "structure": {"cell": {"a": 3.797, "c": 19.369}, "sites": [["Na", "1a", 0, 0, 0], ["Na", "1b", 0, 0, 0.5], ["Na", "2d", "1/3", "2/3", 0.1181], ["Co", "2d", "1/3", "2/3", 0.6912], ["Te", "2c", 0, 0, 0.2396], ["Te", "2d", "1/3", "2/3", 0.3781], ["F", "2d", "1/3", "2/3", 0.942]], "relaxed_in": "r²SCAN", "starting_structure": "a calculated one, made by putting other elements into a structure from the Materials Project or the Crystallography Open Database and relaxing it with the learned potential PET-OMat"}, "ground_state": {"method": "r²SCAN", "program": "our DFT code", "energy_above_hull_meV_per_atom": 120, "magnetic_order": "none"}, "notes_on_the_results": {"notes": ["Within 1.5 eV of the Fermi level the density of states, per eV and atom and averaged over about 0.1 eV, is highest (0.96) at the lower end of that range. Within 1.5 eV of the Fermi level it is lowest (0.086) at −0.20 eV.", "The remaining notes are on the crystal's structure and ground state.", "The ground state's bands, in r²SCAN, touch or overlap only slightly, and that functional can close a real gap.", "Spin–orbit coupling takes the ground state's density of states at the Fermi level from 0.15 to 0.19 per eV per atom."]}, "run_times": {"this_property": ["Our DFT code, r²SCAN single point with density of states (12 atoms, 363 k-points, 1,600-point k-mesh for the density of states): 12 s on 16 vCPUs (AMD EPYC)."]}}